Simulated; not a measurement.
{"formula": "CaAg10Al2", "space_group": "Fmmm", "property": "relaxed structure and formation energy", "method": {"name": "r²SCAN", "program": "dft", "known_error": "On alloys and other crystals with few anions or none in our tests, it missed measured formation enthalpies by 0.05 eV per atom and volumes by 1.5% on average. Its competing phases and elements may have used any of our builds. Put on one zero, their energies agreed within 0.13 meV per atom in nine of ten, but about one magnetic run in fifty ended in another state."}, "notes": ["A learned potential took the relaxation's first steps, and DFT finished it. No distortion of lower symmetry was looked for, except any that an order of spins or orbitals brings, so the crystal may be unstable against one.", "The hull is built from a list of measured and predicted phases of these elements, in the same method. Most of those were relaxed by a learned potential and then loosely by DFT, which in a few left the potential's cell as it was.", "In our tests the cohesive energies of 22 transition metals missed by 0.4 eV per atom on average, and a compound carries its elements' errors in proportion.", "The states at the Fermi level are averaged over about 0.1 eV.", "A label such as Ag1 counts that element's sites, in the structure's order.", "The formation energy is relative to fcc Ca, fcc Ag and fcc Al.", "Our list of phases has no other structure of this formula, so none was compared."], "structure": {"cell": {"a": 5.391, "b": 13.176, "c": 13.461}, "sites": [["Ca", "4a", 0, 0, 0], ["Ag", "8e", 0.25, 0.25, 0], ["Ag", "16m", 0, 0.107, 0.3875], ["Ag", "16m", 0, 0.1711, 0.1772], ["Al", "8d", 0.25, 0, 0.25]], "relaxed_in": "r²SCAN", "before_relaxation": {"source": "a calculated one from the Alexandria database", "space_group": "Fmmm", "cell": {"a": 5.433, "b": 13.299, "c": 13.617}, "sites": [["Ca", "4a", 0, 0, 0], ["Ag", "8e", 0.25, 0.25, 0], ["Ag", "16m", 0, 0.1062, 0.3877], ["Ag", "16m", 0, 0.1699, 0.1772], ["Al", "8d", 0.25, 0, 0.25]]}}, "values": {"formation_energy_eV_per_atom": -0.109, "energy_above_hull_meV_per_atom": 21, "cohesive_energy_eV_per_atom": 3.03, "band_gap_eV": 0.0, "states_at_fermi_level_per_eV_per_atom": 0.28, "unenhanced_sommerfeld_coefficient_mJ_per_K2_per_mol_of_atoms": 0.66, "density_g_per_cm3": 8.15, "volume_Å3_per_atom": 18.39, "magnetic_order": "none", "dimensions_of_bonding": 3, "is_polar": false, "nearest_neighbours_Å": {"Ag–Al": 2.69, "Ag–Ag": 2.7, "Ca–Ag": 3.28}, "neighbours": {"Ca": "16 Ag (4 at 3.28, 8 at 3.40 and 4 at 3.56 Å) and 4 Al at 3.63 Å", "Ag1": "10 Ag (2 at 2.70, 4 at 2.77 and 4 at 2.93 Å) and 2 Ca at 3.56 Å [icosahedron]", "Ag2": "2 Al at 2.69 Å, 8 Ag at 2.77 to 3.05 Å and 2 Ca at 3.40 Å [distorted icosahedron]", "Ag3": "2 Al at 2.80 Å, 11 Ag at 2.86 to 3.40 Å and 1 Ca at 3.28 Å", "Al": "8 Ag (4 at 2.69 and 4 at 2.80 Å), 2 Al at 2.70 Å and 2 Ca at 3.63 Å [icosahedron]"}, "lowest_mixture_of_other_formulas": [{"formula": "Ag", "share_of_atoms": 0.359}, {"formula": "CaAg8Al4", "space_group": "I4/mmm", "share_of_atoms": 0.333, "formation_energy_eV_per_atom": -0.183, "structure_is_from": "OQMD"}, {"formula": "CaAg4Al", "space_group": "Cmmm", "share_of_atoms": 0.308, "formation_energy_eV_per_atom": -0.223, "structure_is_by_analogy": true}], "energy_above_that_mixture_meV_per_atom": 21}, "notes_on_the_results": {"notes": ["The relaxed crystal is itself among the listed phases, one from Alexandria.", "No lower state came from starting with parallel spins."]}, "run_times": {"relaxation_and_ground_state": ["The learned potential PET-MAD, first guess at the structure, which DFT may not use (13 atoms): 13 s on 4 vCPUs (AMD EPYC).", "r²SCAN single point, 2 runs (13 atoms): 14 s (160 k-points, light settings) and 17 s (45 k-points, spin-polarised) on 4 vCPUs (AMD EPYC).", "r²SCAN single point, 3 runs (13 atoms): from 10 s (160 k-points, spin-polarised, light settings) to 12 s (384 k-points) on 16 vCPUs (AMD EPYC), summing to 33 s.", "r²SCAN relaxation (13 atoms, 160 k-points, 5 steps): 14 s on 16 vCPUs (AMD EPYC).", "r²SCAN single point with band energies (13 atoms, 180 k-points, bands at 160 k-points): 19 s on 16 vCPUs (AMD EPYC).", "Together these used 21 vCPU-minutes."]}}